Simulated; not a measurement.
{"material": "amorphous Hf₀.₉Si₀.₁O₁.₄₅N₀.₃₆ on 4H-SiC", "family": "amorphous insulators on GaN and silicon carbide", "design": {"channel": "4H-SiC", "host": "Hf", "guest": "Si", "share": 0.1, "nitrogen": 0.2}, "what": "one periodic stack of amorphous Hf₀.₉Si₀.₁O₁.₄₅N₀.₃₆ and 4H-SiC(0001), with two interfaces", "formula": "Hf30C120H24N14O57Si123", "method": "Quenched from the melt with the learned potential PET-MAD, and partly relaxed in r²SCAN with the channel's inner planes held. The barriers use this stack's line-up, HSE06 edges for the channel, and dielectric-dependent PBE0 edges for the vibrating glass. The channel is two mirrored halves, whose backs are capped with hydrogen and face each other across a gap.", "check_against_measurements": {"summary": "Barriers for holes were compared with 18 photoemission values from three groups, mostly of simple oxides on GaN. A change of insulator within one group's values was 0.63 eV off, against 1.03 eV for predicting no change, but among the metal oxides alone it was hardly better than predicting no change. Barriers for electrons failed the same check (1.6 eV off, no better than no change), and oxynitrides, the interface's own dipole and the other properties are unchecked.", "properties": {"barrier for holes": {"bar": "missed, with an error in a change of 0.63 eV, where 0.5 was allowed and predicting no change gives 1.03", "least_change_taken_as_resolved": "0.65 eV"}}, "failed": {"barrier for electrons": "an error in a change of 1.63 eV, against a bar of 0.50 and 1.60 for predicting no change"}}, "known_limit": "Against 12 measured cases on GaN and SiC, ten of this method's conduction edges were within about 0.8 eV, as often high as low. MgO's was about 3 eV too low, and that of an oxide of Al and Ti 1.5 eV too high. So a change in the barrier for electrons between insulators was no better than predicting none.", "caveats": ["By our own rule, a cell is partly crystallised if its cations' strongest Bragg peak is over half a perfect crystal's. Glassy ones have 0.15 to 0.4 of it, and some lie between.", "The hybrid's gaps of these glasses can miss those of real films by about 2 eV either way. Silica's is 9.9 eV against a measured 8.9 (Afanas'ev and Stesmans, 2000), and MgO's barriers on GaN are 2.3 eV for holes and 0.1 for electrons, against a measured 1.2 and 2.8 (Supardan and colleagues, 2019)."], "against_photoemission": "This very pair wasn't compared. In the check's HfO₂ on 4H-SiC, the insulator's conduction edge over the channel's valence edge is 0.23 eV above one group's measured value, and the barrier for holes is 0.57 eV above one group's measured value. Nitrogen moves the valence edge, and this design may miss by another amount.", "quench_ps": 13.8, "partly_crystallised": false, "strongest_bragg_peak_of_the_cations": 0.354, "barriers_ev": {"electrons": 0.276, "holes": 1.526}, "r2scan_gap_at_one_k_point_ev": 2.859, "largest_force_left_ev_angstrom": 0.177, "structure_from_learned_potential": {"lattice_angstrom": [[9.228, 5.328, 0.0], [-9.228, 5.328, 0.0], [0.0, 0.0, 43.543]], "sites_fractional": [["Si", 0.9997, 0.5046, 0.6314], ["Si", 0.1667, 0.8326, 0.6277], ["Si", 0.0014, 0.9986, 0.63], ["Si", 0.1624, 0.331, 0.6299], ["Si", 0.3325, 0.6674, 0.6296], ["Si", 0.3332, 0.1643, 0.6297], ["Si", 0.4963, 0.4968, 0.6291], ["Si", 0.6625, 0.8276, 0.6314], ["Si", 0.498, 0.9979, 0.6287], ["Si", 0.6695, 0.3355, 0.6294], ["Si", 0.8312, 0.6659, 0.6301], ["Si", 0.8261, 0.1623, 0.6285], ["C", 0.1662, 0.666, 0.6148], ["C", 0.3327, 0.9992, 0.6145], ["C", 0.1664, 0.1656, 0.6154], ["C", 0.3301, 0.4985, 0.6159], ["C", 0.5004, 0.8319, 0.6153], ["C", 0.499, 0.3313, 0.6158], ["C", 0.6644, 0.6647, 0.6153], ["C", 0.8318, 0.996, 0.6164], ["C", 0.6635, 0.1657, 0.6145], ["C", 0.8345, 0.5027, 0.6151], ["C", 0.9986, 0.8323, 0.6155], ["C", 0.9955, 0.3331, 0.6162], ["Si", 0.1663, 0.6662, 0.5715], ["Si", 0.3334, 1.0, 0.5713], ["Si", 0.1665, 0.1664, 0.5718], ["Si", 0.3326, 0.4998, 0.5719], ["Si", 0.5003, 0.8329, 0.5718], ["Si", 0.4998, 0.3329, 0.5718], ["Si", 0.6663, 0.6665, 0.5718], ["Si", 0.833, 0.9989, 0.572], ["Si", 0.6662, 0.1667, 0.5713], ["Si", 0.8338, 0.5007, 0.5718], ["Si", 0.9994, 0.833, 0.5716], ["Si", 0.999, 0.3337, 0.5721], ["C", 0.1667, 0.5, 0.5572], ["C", 0.3333, 0.8333, 0.5572], ["C", 0.1667, 1.0, 0.5572], ["C", 0.3333, 0.3333, 0.5572], ["C", 0.5, 0.6667, 0.5572], ["C", 0.5, 0.1667, 0.5572], ["C", 0.6667, 0.5, 0.5572], ["C", 0.8333, 0.8333, 0.5572], ["C", 0.6667, 1.0, 0.5572], ["C", 0.8333, 0.3333, 0.5572], ["C", 0.0, 0.6667, 0.5572], ["C", 0.0, 0.1667, 0.5572], ["Si", 0.1667, 0.5, 0.5137], ["Si", 0.3333, 0.8333, 0.5137], ["Si", 0.1667, 1.0, 0.5137], ["Si", 0.3333, 0.3333, 0.5137], ["Si", 0.5, 0.6667, 0.5137], ["Si", 0.5, 0.1667, 0.5137], ["Si", 0.6667, 0.5, 0.5137], ["Si", 0.8333, 0.8333, 0.5137], ["Si", 0.6667, 1.0, 0.5137], ["Si", 0.8333, 0.3333, 0.5137], ["Si", 0.0, 0.6667, 0.5137], ["Si", 0.0, 0.1667, 0.5137], ["C", 0.1667, 0.6667, 0.4992], ["C", 0.3333, 0.0, 0.4992], ["C", 0.1667, 0.1667, 0.4992], ["C", 0.3333, 0.5, 0.4992], ["C", 0.5, 0.8333, 0.4992], ["C", 0.5, 0.3333, 0.4992], ["C", 0.6667, 0.6667, 0.4992], ["C", 0.8333, 0.0, 0.4992], ["C", 0.6667, 0.1667, 0.4992], ["C", 0.8333, 0.5, 0.4992], ["C", 0.0, 0.8333, 0.4992], ["C", 0.0, 0.3333, 0.4992], ["Si", 0.1667, 0.6667, 0.4559], ["Si", 0.3333, 0.0, 0.4559], ["Si", 0.1667, 0.1667, 0.4559], ["Si", 0.3333, 0.5, 0.4559], ["Si", 0.5, 0.8333, 0.4559], ["Si", 0.5, 0.3333, 0.4559], ["Si", 0.6667, 0.6667, 0.4559], ["Si", 0.8333, 0.0, 0.4559], ["Si", 0.6667, 0.1667, 0.4559], ["Si", 0.8333, 0.5, 0.4559], ["Si", 0.0, 0.8333, 0.4559], ["Si", 0.0, 0.3333, 0.4559], ["C", 1.0, 0.5, 0.4416], ["C", 0.1667, 0.8333, 0.4416], ["C", 0.0, 0.0, 0.4416], ["C", 0.1667, 0.3333, 0.4416], ["C", 0.3333, 0.6667, 0.4416], ["C", 0.3333, 0.1667, 0.4416], ["C", 0.5, 0.5, 0.4416], ["C", 0.6667, 0.8333, 0.4416], ["C", 0.5, 1.0, 0.4416], ["C", 0.6667, 0.3333, 0.4416], ["C", 0.8333, 0.6667, 0.4416], ["C", 0.8333, 0.1667, 0.4416], ["Si", 1.0, 0.5, 0.3981], ["Si", 0.1667, 0.8333, 0.3981], ["Si", 0.0, 0.0, 0.3981], ["Si", 0.1667, 0.3333, 0.3981], ["Si", 0.3333, 0.6667, 0.3981], ["Si", 0.3333, 0.1667, 0.3981], ["Si", 0.5, 0.5, 0.3981], ["Si", 0.6667, 0.8333, 0.3981], ["Si", 0.5, 1.0, 0.3981], ["Si", 0.6667, 0.3333, 0.3981], ["Si", 0.8333, 0.6667, 0.3981], ["Si", 0.8333, 0.1667, 0.3981], ["C", 0.1667, 0.6667, 0.3836], ["C", 0.3333, 0.0, 0.3836], ["C", 0.1667, 0.1667, 0.3836], ["C", 0.3333, 0.5, 0.3836], ["C", 0.5, 0.8333, 0.3836], ["C", 0.5, 0.3333, 0.3836], ["C", 0.6667, 0.6667, 0.3836], ["C", 0.8333, 0.0, 0.3836], ["C", 0.6667, 0.1667, 0.3836], ["C", 0.8333, 0.5, 0.3836], ["C", 0.0, 0.8333, 0.3836], ["C", 0.0, 0.3333, 0.3836], ["H", 0.1667, 0.6667, 0.359], ["H", 0.3333, 0.0, 0.359], ["H", 0.1667, 0.1667, 0.359], ["H", 0.3333, 0.5, 0.359], ["H", 0.5, 0.8333, 0.359], ["H", 0.5, 0.3333, 0.359], ["H", 0.6667, 0.6667, 0.359], ["H", 0.8333, 0.0, 0.359], ["H", 0.6667, 0.1667, 0.359], ["H", 0.8333, 0.5, 0.359], ["H", 0.0, 0.8333, 0.359], ["H", 0.0, 0.3333, 0.359], ["Si", 0.0001, 0.5027, 0.0007], ["Si", 0.1619, 0.8354, 0.0005], ["Si", 0.0016, 0.0038, 0.0008], ["Si", 0.1684, 0.334, 0.0007], ["Si", 0.3339, 0.673, 0.0019], ["Si", 0.3353, 0.1705, 0.9994], ["Si", 0.502, 0.5057, 0.9997], ["Si", 0.6676, 0.8498, 0.997], ["Si", 0.494, 0.0019, 0.9993], ["Si", 0.666, 0.3363, 0.9986], ["Si", 0.8336, 0.6739, 0.0002], ["Si", 0.8375, 0.1737, 0.9992], ["C", 0.1652, 0.6694, 0.0149], ["C", 0.3308, 0.0017, 0.0145], ["C", 0.1691, 0.1692, 0.0149], ["C", 0.3346, 0.5046, 0.0144], ["C", 0.5004, 0.8394, 0.0141], ["C", 0.5021, 0.3383, 0.014], ["C", 0.6669, 0.6771, 0.0125], ["C", 0.8343, 0.0061, 0.014], ["C", 0.6652, 0.1686, 0.0129], ["C", 0.8321, 0.5032, 0.0133], ["C", 0.9988, 0.8362, 0.0158], ["C", 0.0013, 0.3374, 0.0149], ["Si", 0.1661, 0.667, 0.0582], ["Si", 0.3329, 0.0003, 0.0577], ["Si", 0.1672, 0.1668, 0.0579], ["Si", 0.3336, 0.5006, 0.0578], ["Si", 0.5008, 0.8347, 0.0577], ["Si", 0.5005, 0.3341, 0.0575], ["Si", 0.6669, 0.6695, 0.057], ["Si", 0.8331, 0.0006, 0.0574], ["Si", 0.6662, 0.1669, 0.0571], ["Si", 0.8328, 0.5003, 0.0575], ["Si", 0.9999, 0.8339, 0.0583], ["Si", 1.0, 0.3336, 0.0579], ["C", 0.1667, 0.5, 0.0722], ["C", 0.3333, 0.8333, 0.0722], ["C", 0.1667, 1.0, 0.0722], ["C", 0.3333, 0.3333, 0.0722], ["C", 0.5, 0.6667, 0.0722], ["C", 0.5, 0.1667, 0.0722], ["C", 0.6667, 0.5, 0.0722], ["C", 0.8333, 0.8333, 0.0722], ["C", 0.6667, 1.0, 0.0722], ["C", 0.8333, 0.3333, 0.0722], ["C", 0.0, 0.6667, 0.0722], ["C", 0.0, 0.1667, 0.0722], ["Si", 0.1667, 0.5, 0.1156], ["Si", 0.3333, 0.8333, 0.1156], ["Si", 0.1667, 1.0, 0.1156], ["Si", 0.3333, 0.3333, 0.1156], ["Si", 0.5, 0.6667, 0.1156], ["Si", 0.5, 0.1667, 0.1156], ["Si", 0.6667, 0.5, 0.1156], ["Si", 0.8333, 0.8333, 0.1156], ["Si", 0.6667, 1.0, 0.1156], ["Si", 0.8333, 0.3333, 0.1156], ["Si", 0.0, 0.6667, 0.1156], ["Si", 0.0, 0.1667, 0.1156], ["C", 0.1667, 0.6667, 0.1301], ["C", 0.3333, 0.0, 0.1301], ["C", 0.1667, 0.1667, 0.1301], ["C", 0.3333, 0.5, 0.1301], ["C", 0.5, 0.8333, 0.1301], ["C", 0.5, 0.3333, 0.1301], ["C", 0.6667, 0.6667, 0.1301], ["C", 0.8333, 0.0, 0.1301], ["C", 0.6667, 0.1667, 0.1301], ["C", 0.8333, 0.5, 0.1301], ["C", 0.0, 0.8333, 0.1301], ["C", 0.0, 0.3333, 0.1301], ["Si", 0.1667, 0.6667, 0.1735], ["Si", 0.3333, 0.0, 0.1735], ["Si", 0.1667, 0.1667, 0.1735], ["Si", 0.3333, 0.5, 0.1735], ["Si", 0.5, 0.8333, 0.1735], ["Si", 0.5, 0.3333, 0.1735], ["Si", 0.6667, 0.6667, 0.1735], ["Si", 0.8333, 0.0, 0.1735], ["Si", 0.6667, 0.1667, 0.1735], ["Si", 0.8333, 0.5, 0.1735], ["Si", 0.0, 0.8333, 0.1735], ["Si", 0.0, 0.3333, 0.1735], ["C", 1.0, 0.5, 0.1878], ["C", 0.1667, 0.8333, 0.1878], ["C", 0.0, 0.0, 0.1878], ["C", 0.1667, 0.3333, 0.1878], ["C", 0.3333, 0.6667, 0.1878], ["C", 0.3333, 0.1667, 0.1878], ["C", 0.5, 0.5, 0.1878], ["C", 0.6667, 0.8333, 0.1878], ["C", 0.5, 1.0, 0.1878], ["C", 0.6667, 0.3333, 0.1878], ["C", 0.8333, 0.6667, 0.1878], ["C", 0.8333, 0.1667, 0.1878], ["Si", 1.0, 0.5, 0.2313], ["Si", 0.1667, 0.8333, 0.2313], ["Si", 0.0, 0.0, 0.2313], ["Si", 0.1667, 0.3333, 0.2313], ["Si", 0.3333, 0.6667, 0.2313], ["Si", 0.3333, 0.1667, 0.2313], ["Si", 0.5, 0.5, 0.2313], ["Si", 0.6667, 0.8333, 0.2313], ["Si", 0.5, 1.0, 0.2313], ["Si", 0.6667, 0.3333, 0.2313], ["Si", 0.8333, 0.6667, 0.2313], ["Si", 0.8333, 0.1667, 0.2313], ["C", 0.1667, 0.6667, 0.2458], ["C", 0.3333, 0.0, 0.2458], ["C", 0.1667, 0.1667, 0.2458], ["C", 0.3333, 0.5, 0.2458], ["C", 0.5, 0.8333, 0.2458], ["C", 0.5, 0.3333, 0.2458], ["C", 0.6667, 0.6667, 0.2458], ["C", 0.8333, 0.0, 0.2458], ["C", 0.6667, 0.1667, 0.2458], ["C", 0.8333, 0.5, 0.2458], ["C", 0.0, 0.8333, 0.2458], ["C", 0.0, 0.3333, 0.2458], ["H", 0.1667, 0.6667, 0.2704], ["H", 0.3333, 0.0, 0.2704], ["H", 0.1667, 0.1667, 0.2704], ["H", 0.3333, 0.5, 0.2704], ["H", 0.5, 0.8333, 0.2704], ["H", 0.5, 0.3333, 0.2704], ["H", 0.6667, 0.6667, 0.2704], ["H", 0.8333, 0.0, 0.2704], ["H", 0.6667, 0.1667, 0.2704], ["H", 0.8333, 0.5, 0.2704], ["H", 0.0, 0.8333, 0.2704], ["H", 0.0, 0.3333, 0.2704], ["O", 0.5852, 0.4119, 0.7796], ["Hf", 0.5115, 0.4964, 0.9181], ["Hf", 0.7996, 0.5457, 0.8564], ["O", 0.671, 0.3331, 0.96], ["Hf", 0.747, 0.1099, 0.8686], ["O", 0.6535, 0.8127, 0.67], ["O", 0.1789, 0.8754, 0.7963], ["O", 0.6379, 0.885, 0.7817], ["N", 0.4983, 0.1181, 0.773], ["Hf", 0.4842, 0.1732, 0.929], ["N", 0.9373, 0.6095, 0.8141], ["O", 0.2189, 0.6628, 0.9064], ["O", 0.6486, 0.1971, 0.7169], ["O", 0.8861, 0.7714, 0.8506], ["Si", 0.9931, 0.8377, 0.9479], ["Hf", 0.0668, 0.4279, 0.7526], ["O", 0.1186, 0.0524, 0.8373], ["Hf", 0.1818, 0.0017, 0.6947], ["O", 0.1368, 0.5307, 0.7956], ["O", 0.615, 0.7136, 0.7331], ["O", 0.1448, 0.3154, 0.667], ["Hf", 0.44, 0.4271, 0.811], ["O", 0.1386, 0.1536, 0.8989], ["Hf", 0.5836, 0.2146, 0.8122], ["O", 0.5762, 0.0375, 0.8351], ["O", 0.6898, 0.3457, 0.6662], ["O", 0.6615, 0.8889, 0.9592], ["O", 0.4224, 0.2309, 0.8301], ["O", 0.3264, 0.1457, 0.6678], ["Hf", 0.1745, 0.6984, 0.8182], ["O", 0.0249, 0.3645, 0.9095], ["Hf", 0.2269, 0.5191, 0.8703], ["O", 0.0151, 0.0015, 0.669], ["O", 0.8074, 0.1416, 0.6667], ["O", 0.9745, 0.8339, 0.9114], ["O", 0.0031, 0.4961, 0.9621], ["Hf", 0.6509, 0.6318, 0.6931], ["N", 0.006, 0.5271, 0.6712], ["O", 0.4977, 0.499, 0.667], ["N", 0.2642, 0.3679, 0.8451], ["O", 0.4076, 0.3651, 0.7275], ["Hf", 0.8022, 0.9021, 0.7581], ["Hf", 0.185, 0.5007, 0.9397], ["N", 0.8237, 0.0256, 0.907], ["Hf", 0.297, 0.8367, 0.9333], ["O", 0.9459, 0.0104, 0.7921], ["Hf", 0.6274, 0.0118, 0.7], ["Hf", 0.288, 0.2032, 0.8681], ["O", 0.6993, 0.899, 0.8536], ["O", 0.1901, 0.8437, 0.7222], ["O", 0.7097, 0.4841, 0.7236], ["O", 0.3431, 0.9982, 0.9056], ["Hf", 0.8398, 0.3626, 0.929], ["O", 0.0615, 0.5322, 0.8532], ["Hf", 0.8165, 0.551, 0.7708], ["Hf", 0.834, 0.4034, 0.7006], ["N", 0.1683, 0.3295, 0.962], ["Hf", 0.4482, 0.7046, 0.756], ["N", 0.1411, 0.8269, 0.9609], ["Hf", 0.0281, 0.1603, 0.9332], ["Hf", 0.0891, 0.201, 0.8132], ["O", 0.9336, 0.2173, 0.8445], ["Hf", 0.1824, 0.6771, 0.6945], ["Si", 0.7249, 0.0413, 0.9369], ["O", 0.822, 0.6718, 0.6683], ["O", 0.8059, 0.0036, 0.7188], ["O", 0.776, 0.3436, 0.7873], ["N", 0.8454, 0.1798, 0.9597], ["O", 0.6187, 0.5088, 0.8388], ["O", 0.356, 0.1749, 0.9626], ["N", 0.9521, 0.3105, 0.7181], ["N", 0.0021, 0.9924, 0.9617], ["Hf", 0.9309, 0.3834, 0.8186], ["O", 0.1707, 0.8383, 0.6661], ["O", 0.4683, 0.6236, 0.7983], ["O", 0.3267, 0.6841, 0.9637], ["O", 0.4681, 0.8822, 0.7313], ["O", 0.6658, 0.6644, 0.8971], ["O", 0.9692, 0.5456, 0.7418], ["O", 0.8157, 0.4885, 0.8998], ["O", 0.3649, 0.799, 0.789], ["Hf", 0.538, 0.8322, 0.8228], ["N", 0.4624, 0.3067, 0.8995], ["O", 0.3448, 0.7081, 0.8468], ["O", 0.3274, 0.6781, 0.6673], ["O", 0.3344, 0.503, 0.9079], ["N", 0.2504, 0.2887, 0.7795], ["O", 0.7526, 0.3202, 0.8479], ["O", 0.3101, 0.1078, 0.7364], ["O", 0.1135, 0.1396, 0.7236], ["O", 0.2555, 0.5898, 0.733], ["Hf", 0.9857, 0.8518, 0.8096], ["O", 0.8497, 0.6929, 0.9626], ["Si", 0.2625, 0.239, 0.7438], ["Hf", 0.3309, 0.935, 0.7599], ["Hf", 0.5376, 0.2797, 0.7406], ["N", 0.6715, 0.1489, 0.9126], ["O", 0.5098, 0.5101, 0.9625], ["O", 0.4996, 0.9935, 0.6662], ["Hf", 0.8258, 0.8495, 0.8865], ["Hf", 0.9839, 0.1749, 0.6936], ["N", 0.8612, 0.757, 0.7699], ["O", 0.4751, 0.9927, 0.961], ["O", 0.9766, 0.2714, 0.786]]}, "structure_after_r2scan": {"lattice_angstrom": [[9.228, 5.328, 0.0], [-9.228, 5.328, 0.0], [0.0, 0.0, 43.543]], "sites_fractional": [["Si", 0.9989, 0.4995, 0.631], ["Si", 0.165, 0.8262, 0.6277], ["Si", 0.0035, 0.9939, 0.6294], ["Si", 0.1618, 0.3267, 0.6294], ["Si", 0.3318, 0.6646, 0.6292], ["Si", 0.3331, 0.1613, 0.6292], ["Si", 0.4946, 0.4964, 0.6292], ["Si", 0.6624, 0.8309, 0.63], ["Si", 0.497, 0.9953, 0.6295], ["Si", 0.6664, 0.3349, 0.6313], ["Si", 0.8259, 0.6619, 0.6313], ["Si", 0.8293, 0.1638, 0.629], ["C", 0.1649, 0.662, 0.6144], ["C", 0.3314, 0.9953, 0.6146], ["C", 0.1669, 0.1625, 0.6149], ["C", 0.3287, 0.4959, 0.6155], ["C", 0.498, 0.8307, 0.6146], ["C", 0.4986, 0.3305, 0.6159], ["C", 0.6629, 0.6646, 0.6155], ["C", 0.8348, 0.9977, 0.6164], ["C", 0.6637, 0.1657, 0.616], ["C", 0.832, 0.4993, 0.616], ["C", 0.9962, 0.8262, 0.6156], ["C", 0.9964, 0.331, 0.6155], ["Si", 0.1661, 0.6655, 0.5714], ["Si", 0.3333, 0.9991, 0.5714], ["Si", 0.1668, 0.1659, 0.5716], ["Si", 0.3324, 0.4993, 0.5718], ["Si", 0.4994, 0.8327, 0.5716], ["Si", 0.5, 0.3327, 0.572], ["Si", 0.666, 0.6664, 0.572], ["Si", 0.834, 0.9997, 0.5721], ["Si", 0.6662, 0.167, 0.5721], ["Si", 0.8332, 0.5, 0.5723], ["Si", 0.9987, 0.8315, 0.5718], ["Si", 0.9991, 0.3333, 0.5719], ["C", 0.1667, 0.5, 0.5572], ["C", 0.3333, 0.8333, 0.5572], ["C", 0.1667, 1.0, 0.5572], ["C", 0.3333, 0.3333, 0.5572], ["C", 0.5, 0.6667, 0.5572], ["C", 0.5, 0.1667, 0.5572], ["C", 0.6667, 0.5, 0.5572], ["C", 0.8333, 0.8333, 0.5572], ["C", 0.6667, 1.0, 0.5572], ["C", 0.8333, 0.3333, 0.5572], ["C", 0.0, 0.6667, 0.5572], ["C", 0.0, 0.1667, 0.5572], ["Si", 0.1667, 0.5, 0.5137], ["Si", 0.3333, 0.8333, 0.5137], ["Si", 0.1667, 1.0, 0.5137], ["Si", 0.3333, 0.3333, 0.5137], ["Si", 0.5, 0.6667, 0.5137], ["Si", 0.5, 0.1667, 0.5137], ["Si", 0.6667, 0.5, 0.5137], ["Si", 0.8333, 0.8333, 0.5137], ["Si", 0.6667, 1.0, 0.5137], ["Si", 0.8333, 0.3333, 0.5137], ["Si", 0.0, 0.6667, 0.5137], ["Si", 0.0, 0.1667, 0.5137], ["C", 0.1667, 0.6667, 0.4992], ["C", 0.3333, 0.0, 0.4992], ["C", 0.1667, 0.1667, 0.4992], ["C", 0.3333, 0.5, 0.4992], ["C", 0.5, 0.8333, 0.4992], ["C", 0.5, 0.3333, 0.4992], ["C", 0.6667, 0.6667, 0.4992], ["C", 0.8333, 0.0, 0.4992], ["C", 0.6667, 0.1667, 0.4992], ["C", 0.8333, 0.5, 0.4992], ["C", 0.0, 0.8333, 0.4992], ["C", 0.0, 0.3333, 0.4992], ["Si", 0.1667, 0.6667, 0.4559], ["Si", 0.3333, 0.0, 0.4559], ["Si", 0.1667, 0.1667, 0.4559], ["Si", 0.3333, 0.5, 0.4559], ["Si", 0.5, 0.8333, 0.4559], ["Si", 0.5, 0.3333, 0.4559], ["Si", 0.6667, 0.6667, 0.4559], ["Si", 0.8333, 0.0, 0.4559], ["Si", 0.6667, 0.1667, 0.4559], ["Si", 0.8333, 0.5, 0.4559], ["Si", 0.0, 0.8333, 0.4559], ["Si", 0.0, 0.3333, 0.4559], ["C", 1.0, 0.5, 0.4416], ["C", 0.1667, 0.8333, 0.4416], ["C", 0.0, 0.0, 0.4416], ["C", 0.1667, 0.3333, 0.4416], ["C", 0.3333, 0.6667, 0.4416], ["C", 0.3333, 0.1667, 0.4416], ["C", 0.5, 0.5, 0.4416], ["C", 0.6667, 0.8333, 0.4416], ["C", 0.5, 1.0, 0.4416], ["C", 0.6667, 0.3333, 0.4416], ["C", 0.8333, 0.6667, 0.4416], ["C", 0.8333, 0.1667, 0.4416], ["Si", 1.0, 0.5, 0.3981], ["Si", 0.1667, 0.8333, 0.3981], ["Si", 0.0, 0.0, 0.3981], ["Si", 0.1667, 0.3333, 0.3981], ["Si", 0.3333, 0.6667, 0.3981], ["Si", 0.3333, 0.1667, 0.3981], ["Si", 0.5, 0.5, 0.3981], ["Si", 0.6667, 0.8333, 0.3981], ["Si", 0.5, 1.0, 0.3981], ["Si", 0.6667, 0.3333, 0.3981], ["Si", 0.8333, 0.6667, 0.3981], ["Si", 0.8333, 0.1667, 0.3981], ["C", 0.1667, 0.6667, 0.3836], ["C", 0.3333, 0.0, 0.3836], ["C", 0.1667, 0.1667, 0.3836], ["C", 0.3333, 0.5, 0.3836], ["C", 0.5, 0.8333, 0.3836], ["C", 0.5, 0.3333, 0.3836], ["C", 0.6667, 0.6667, 0.3836], ["C", 0.8333, 0.0, 0.3836], ["C", 0.6667, 0.1667, 0.3836], ["C", 0.8333, 0.5, 0.3836], ["C", 0.0, 0.8333, 0.3836], ["C", 0.0, 0.3333, 0.3836], ["H", 0.1667, 0.6667, 0.359], ["H", 0.3333, 0.0, 0.359], ["H", 0.1667, 0.1667, 0.359], ["H", 0.3333, 0.5, 0.359], ["H", 0.5, 0.8333, 0.359], ["H", 0.5, 0.3333, 0.359], ["H", 0.6667, 0.6667, 0.359], ["H", 0.8333, 0.0, 0.359], ["H", 0.6667, 0.1667, 0.359], ["H", 0.8333, 0.5, 0.359], ["H", 0.0, 0.8333, 0.359], ["H", 0.0, 0.3333, 0.359], ["Si", 0.0018, 0.5008, 0.0002], ["Si", 0.1643, 0.8344, 0.0008], ["Si", 0.0041, 0.0033, 0.0005], ["Si", 0.1711, 0.3349, 0.9998], ["Si", 0.3355, 0.6729, 0.0015], ["Si", 0.3376, 0.1699, 0.9993], ["Si", 0.5036, 0.5046, 0.9998], ["Si", 0.669, 0.8468, 0.9972], ["Si", 0.4956, 0.0005, 0.9992], ["Si", 0.6689, 0.3352, 0.9986], ["Si", 0.8355, 0.6733, 0.9999], ["Si", 0.8405, 0.1708, 0.9986], ["C", 0.1665, 0.668, 0.0147], ["C", 0.3327, 0.0013, 0.0145], ["C", 0.1712, 0.1695, 0.0145], ["C", 0.3368, 0.5048, 0.014], ["C", 0.5021, 0.8384, 0.014], ["C", 0.5044, 0.3375, 0.0138], ["C", 0.6686, 0.6754, 0.0125], ["C", 0.836, 0.0039, 0.0139], ["C", 0.6678, 0.1674, 0.0124], ["C", 0.8343, 0.5028, 0.0128], ["C", 0.0003, 0.8353, 0.0157], ["C", 0.0028, 0.3361, 0.0145], ["Si", 0.1661, 0.6665, 0.058], ["Si", 0.333, 0.0002, 0.0577], ["Si", 0.1676, 0.167, 0.0577], ["Si", 0.3338, 0.5006, 0.0576], ["Si", 0.5008, 0.8344, 0.0577], ["Si", 0.5008, 0.3338, 0.0574], ["Si", 0.6672, 0.6692, 0.057], ["Si", 0.8334, 0.0003, 0.0574], ["Si", 0.6666, 0.1664, 0.057], ["Si", 0.8332, 0.5002, 0.0573], ["Si", 0.0, 0.8338, 0.0583], ["Si", 0.0003, 0.3333, 0.0576], ["C", 0.1667, 0.5, 0.0722], ["C", 0.3333, 0.8333, 0.0722], ["C", 0.1667, 1.0, 0.0722], ["C", 0.3333, 0.3333, 0.0722], ["C", 0.5, 0.6667, 0.0722], ["C", 0.5, 0.1667, 0.0722], ["C", 0.6667, 0.5, 0.0722], ["C", 0.8333, 0.8333, 0.0722], ["C", 0.6667, 1.0, 0.0722], ["C", 0.8333, 0.3333, 0.0722], ["C", 0.0, 0.6667, 0.0722], ["C", 0.0, 0.1667, 0.0722], ["Si", 0.1667, 0.5, 0.1156], ["Si", 0.3333, 0.8333, 0.1156], ["Si", 0.1667, 1.0, 0.1156], ["Si", 0.3333, 0.3333, 0.1156], ["Si", 0.5, 0.6667, 0.1156], ["Si", 0.5, 0.1667, 0.1156], ["Si", 0.6667, 0.5, 0.1156], ["Si", 0.8333, 0.8333, 0.1156], ["Si", 0.6667, 1.0, 0.1156], ["Si", 0.8333, 0.3333, 0.1156], ["Si", 0.0, 0.6667, 0.1156], ["Si", 0.0, 0.1667, 0.1156], ["C", 0.1667, 0.6667, 0.1301], ["C", 0.3333, 0.0, 0.1301], ["C", 0.1667, 0.1667, 0.1301], ["C", 0.3333, 0.5, 0.1301], ["C", 0.5, 0.8333, 0.1301], ["C", 0.5, 0.3333, 0.1301], ["C", 0.6667, 0.6667, 0.1301], ["C", 0.8333, 0.0, 0.1301], ["C", 0.6667, 0.1667, 0.1301], ["C", 0.8333, 0.5, 0.1301], ["C", 0.0, 0.8333, 0.1301], ["C", 0.0, 0.3333, 0.1301], ["Si", 0.1667, 0.6667, 0.1735], ["Si", 0.3333, 0.0, 0.1735], ["Si", 0.1667, 0.1667, 0.1735], ["Si", 0.3333, 0.5, 0.1735], ["Si", 0.5, 0.8333, 0.1735], ["Si", 0.5, 0.3333, 0.1735], ["Si", 0.6667, 0.6667, 0.1735], ["Si", 0.8333, 0.0, 0.1735], ["Si", 0.6667, 0.1667, 0.1735], ["Si", 0.8333, 0.5, 0.1735], ["Si", 0.0, 0.8333, 0.1735], ["Si", 0.0, 0.3333, 0.1735], ["C", 1.0, 0.5, 0.1878], ["C", 0.1667, 0.8333, 0.1878], ["C", 0.0, 0.0, 0.1878], ["C", 0.1667, 0.3333, 0.1878], ["C", 0.3333, 0.6667, 0.1878], ["C", 0.3333, 0.1667, 0.1878], ["C", 0.5, 0.5, 0.1878], ["C", 0.6667, 0.8333, 0.1878], ["C", 0.5, 1.0, 0.1878], ["C", 0.6667, 0.3333, 0.1878], ["C", 0.8333, 0.6667, 0.1878], ["C", 0.8333, 0.1667, 0.1878], ["Si", 1.0, 0.5, 0.2313], ["Si", 0.1667, 0.8333, 0.2313], ["Si", 0.0, 0.0, 0.2313], ["Si", 0.1667, 0.3333, 0.2313], ["Si", 0.3333, 0.6667, 0.2313], ["Si", 0.3333, 0.1667, 0.2313], ["Si", 0.5, 0.5, 0.2313], ["Si", 0.6667, 0.8333, 0.2313], ["Si", 0.5, 1.0, 0.2313], ["Si", 0.6667, 0.3333, 0.2313], ["Si", 0.8333, 0.6667, 0.2313], ["Si", 0.8333, 0.1667, 0.2313], ["C", 0.1667, 0.6667, 0.2458], ["C", 0.3333, 0.0, 0.2458], ["C", 0.1667, 0.1667, 0.2458], ["C", 0.3333, 0.5, 0.2458], ["C", 0.5, 0.8333, 0.2458], ["C", 0.5, 0.3333, 0.2458], ["C", 0.6667, 0.6667, 0.2458], ["C", 0.8333, 0.0, 0.2458], ["C", 0.6667, 0.1667, 0.2458], ["C", 0.8333, 0.5, 0.2458], ["C", 0.0, 0.8333, 0.2458], ["C", 0.0, 0.3333, 0.2458], ["H", 0.1667, 0.6667, 0.2704], ["H", 0.3333, 0.0, 0.2704], ["H", 0.1667, 0.1667, 0.2704], ["H", 0.3333, 0.5, 0.2704], ["H", 0.5, 0.8333, 0.2704], ["H", 0.5, 0.3333, 0.2704], ["H", 0.6667, 0.6667, 0.2704], ["H", 0.8333, 0.0, 0.2704], ["H", 0.6667, 0.1667, 0.2704], ["H", 0.8333, 0.5, 0.2704], ["H", 0.0, 0.8333, 0.2704], ["H", 0.0, 0.3333, 0.2704], ["O", 0.6005, 0.3715, 0.7812], ["Hf", 0.5151, 0.4911, 0.9185], ["Hf", 0.8115, 0.5223, 0.8556], ["O", 0.6767, 0.3286, 0.9596], ["Hf", 0.7554, 0.088, 0.8677], ["O", 0.6556, 0.8418, 0.6672], ["O", 0.1894, 0.8393, 0.7972], ["O", 0.6539, 0.8493, 0.7806], ["N", 0.5067, 0.0778, 0.7747], ["Hf", 0.4976, 0.1749, 0.9304], ["N", 0.9491, 0.5795, 0.8152], ["O", 0.2171, 0.6696, 0.9074], ["O", 0.6608, 0.1637, 0.7164], ["O", 0.8898, 0.7428, 0.8507], ["Si", 0.9987, 0.8379, 0.948], ["Hf", 0.0931, 0.3986, 0.7522], ["O", 0.1249, 0.0151, 0.8389], ["Hf", 0.1945, 0.9861, 0.6936], ["O", 0.1393, 0.5093, 0.7931], ["O", 0.6263, 0.6714, 0.7299], ["O", 0.1412, 0.3017, 0.6662], ["Hf", 0.4531, 0.397, 0.8106], ["O", 0.1624, 0.1872, 0.896], ["Hf", 0.5939, 0.1862, 0.8131], ["O", 0.5818, 0.0044, 0.8349], ["O", 0.6771, 0.3537, 0.6692], ["O", 0.6639, 0.8839, 0.9591], ["O", 0.432, 0.1974, 0.8325], ["O", 0.3284, 0.1377, 0.667], ["Hf", 0.1925, 0.6668, 0.8199], ["O", 0.034, 0.3573, 0.9086], ["Hf", 0.2249, 0.4529, 0.869], ["O", 0.0245, 0.9881, 0.668], ["O", 0.8211, 0.1582, 0.6679], ["O", 0.9927, 0.8387, 0.9111], ["O", 0.0048, 0.4903, 0.9615], ["Hf", 0.6376, 0.5317, 0.6968], ["N", 0.004, 0.5076, 0.6709], ["O", 0.4915, 0.4939, 0.6667], ["N", 0.2758, 0.3332, 0.8413], ["O", 0.4444, 0.3451, 0.7252], ["Hf", 0.8161, 0.8676, 0.7563], ["Hf", 0.1915, 0.5095, 0.938], ["N", 0.8338, 0.0126, 0.9065], ["Hf", 0.2977, 0.8417, 0.9326], ["O", 0.9708, 0.9792, 0.7885], ["Hf", 0.6266, 0.9681, 0.6972], ["Hf", 0.3006, 0.155, 0.8718], ["O", 0.7146, 0.8781, 0.8522], ["O", 0.1992, 0.8229, 0.7223], ["O", 0.7311, 0.4406, 0.7265], ["O", 0.3365, 0.0091, 0.9033], ["Hf", 0.8476, 0.3492, 0.9291], ["O", 0.0789, 0.4964, 0.852], ["Hf", 0.8378, 0.5176, 0.7706], ["Hf", 0.8455, 0.3603, 0.7002], ["N", 0.1757, 0.3349, 0.9608], ["Hf", 0.4675, 0.6737, 0.7539], ["N", 0.145, 0.8266, 0.961], ["Hf", 0.0432, 0.1631, 0.9327], ["Hf", 0.108, 0.1667, 0.8124], ["O", 0.9473, 0.186, 0.8442], ["Hf", 0.1788, 0.651, 0.6958], ["Si", 0.7352, 0.032, 0.9361], ["O", 0.8026, 0.6551, 0.6692], ["O", 0.8179, 0.9765, 0.7181], ["O", 0.7909, 0.307, 0.7867], ["N", 0.8548, 0.1728, 0.9588], ["O", 0.6295, 0.4808, 0.8386], ["O", 0.3615, 0.1741, 0.9622], ["N", 0.9655, 0.28, 0.7198], ["N", 0.01, 0.9939, 0.9613], ["Hf", 0.9454, 0.351, 0.8181], ["O", 0.1671, 0.8195, 0.666], ["O", 0.4825, 0.5904, 0.7962], ["O", 0.3275, 0.687, 0.9634], ["O", 0.4765, 0.8493, 0.731], ["O", 0.6756, 0.6558, 0.8987], ["O", 0.9931, 0.5182, 0.7401], ["O", 0.8277, 0.4727, 0.899], ["O", 0.3795, 0.7673, 0.7893], ["Hf", 0.5476, 0.7978, 0.822], ["N", 0.4759, 0.3034, 0.8997], ["O", 0.3583, 0.6581, 0.8461], ["O", 0.3249, 0.6695, 0.6669], ["O", 0.3457, 0.5095, 0.9071], ["N", 0.2726, 0.2641, 0.7772], ["O", 0.7648, 0.2872, 0.8476], ["O", 0.3313, 0.0851, 0.7354], ["O", 0.1442, 0.1347, 0.7202], ["O", 0.2745, 0.5606, 0.7314], ["Hf", 0.9948, 0.8155, 0.8098], ["O", 0.8527, 0.6946, 0.9622], ["Si", 0.2919, 0.222, 0.7413], ["Hf", 0.3385, 0.898, 0.7605], ["Hf", 0.5565, 0.2349, 0.7426], ["N", 0.6745, 0.131, 0.9124], ["O", 0.5119, 0.5078, 0.9625], ["O", 0.4992, 0.9901, 0.6671], ["Hf", 0.8349, 0.8342, 0.8856], ["Hf", 0.9903, 0.1487, 0.6927], ["N", 0.8681, 0.7177, 0.7703], ["O", 0.4734, 0.9898, 0.9607], ["O", 0.0034, 0.2465, 0.7867]]}, "definitions": "The barrier for holes is the channel's valence edge less the insulator's, and that for electrons is the insulator's conduction edge less the channel's. By our own rule, the glass's valence edge passes over one filled level for every 20 anions, which in oxides usually puts it 0.2 to 0.7 eV under the highest, and with nitrogen can put it further. Its conduction edge passes over up to as many empty levels that are spread over fewer than ten atoms.", "run_times": ["r²SCAN and HSE06 on the channel's crystal (8 atoms): 8 s on 16 vCPUs (Intel Xeon).", "melt, quench and vibrations of the glass with PET-MAD, 6 runs (107 atoms): 871 to 2,624 s each on 4 vCPUs (AMD EPYC, Intel Xeon).", "r²SCAN relaxation of the glass in the DFT code, 6 runs (107 atoms): 244 to 1,054 s each on 16 vCPUs (AMD EPYC, Intel Xeon).", "levels of the glass in the DFT code, once with HSE06 and twice with dielectric-dependent PBE0, 6 runs (107 atoms): 476 to 722 s each on 16 vCPUs (AMD EPYC, Intel Xeon).", "melt and quench of the insulator on the channel with PET-MAD, 10 runs (272 atoms): 1,197 to 1,606 s each on 16 vCPUs (AMD EPYC).", "r²SCAN relaxation of the stack in the DFT code, 10 runs (368 atoms): 251 to 639 s each on 16 vCPUs (Intel Xeon)."]}